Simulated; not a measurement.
{"formula": "Ca3Zn2Sn4", "space_group": "C2/m", "property": "surface energy and work function", "of": {"face": "(0 1 0)", "termination": "Ca3Zn2Sn4, with Ca3Zn2Sn4 at 2.25 Å beneath it as cut"}, "method": {"name": "r²SCAN on a slab", "program": "dft", "known_error": "In our r²SCAN tests, work functions were 0.2 eV too low on average and up to 0.7 (37 faces of 16 crystals), and five elements' mean surface energies within 21% of measurement; compounds' are untested."}, "notes": ["The surface stress is rough: in our test on one face of a metal, it went from 0.8 to 1.9 N/m with the mesh and the thickness.", "The cut breaks 15.6 Ca–Sn (3.23 to 3.47 Å), 3.9 Ca–Ca (4.00 Å), 3.9 Ca–Zn (3.27 Å), 3.9 Zn–Sn (2.74 Å), 1.9 Sn–Sn (2.97 Å) and 1.9 Zn–Zn (3.03 Å) bonds per nm², for the two new faces together.", "The slab is bare and stoichiometric. A learned potential (PET-OMat) chose its cut and starting positions, from which r²SCAN relaxed it. A reconstruction may have been missed, and no other thickness was tried.", "The values leave out spin–orbit coupling."], "values": {"surface_energy_J_per_m2": 0.75, "work_function_eV": 3.76, "tensile_surface_stress_averaged_over_directions_N_per_m": 1.3, "outer_atoms_move_out_from_slab_middle_A": {"Zn": -0.15, "Sn": 0.23, "Ca": {"least": -0.04, "greatest": 0.28}}}, "structure": {"cell": {"a": 12.044, "b": 4.501, "c": 8.779, "beta": 103.82}, "sites": [["Ca", "2a", 0, 0, 0], ["Ca", "4i", 0.3809, 0, 0.3026], ["Zn", "4i", 0.2925, 0, 0.6142], ["Sn", "4i", 0.0789, 0, 0.3886], ["Sn", "4i", 0.2979, 0, 0.9261]], "relaxed_in": "r²SCAN", "starting_structure": "a calculated one from the Alexandria database", "slab": {"atoms": 45, "thickness_A": 11.3, "surface_cell": {"a": 8.78, "b": 12.04, "gamma": 76.2}}}, "ground_state": {"method": "r²SCAN", "program": "dft", "energy_above_hull_meV_per_atom": 36, "magnetic_order": "none"}, "run_times": {"this_property": ["The learned potential PET-OMat, first guess at the structure, which DFT may not use (9 atoms): 8 s on 4 vCPUs (AMD EPYC).", "The learned potential PET-OMat, screening and relaxations of candidate slabs, 3 runs (at most 112 atoms): from 31 s (1 face) to 5.2 min (16 faces) on 16 vCPUs (Intel Xeon), summing to 6.3 min.", "r²SCAN relaxation in a fixed cell, 4 runs (cell with vacuum): from 50 s (18 atoms, 64 k-points, 5 steps) to 3.4 min (36 atoms, 16 k-points, 8 steps) on 16 vCPUs (Intel Xeon), summing to 6.7 min.", "r²SCAN single point, 7 runs: from 27 s (9 atoms, 1,152 k-points) to 2.2 min (36 atoms, 36 k-points, cell with vacuum) on 16 vCPUs, summing to 6.1 min.", "Together these used 5.1 vCPU-hours.", "These runs were for 4 cuts of its faces together."]}}